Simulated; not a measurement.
{"series": "Ions by the loss of Cl from SiEt₃₋ₙClₙ, in the gas", "what_changes": "the number of Et ligands that Cl replaces, n", "about": "These values are gathered from the members' own records, and the series may have further members that aren't given here. A pair of members is compared in the methods that have both. The methods disagree on it if two put it in opposite orders, each by more than any stated margin, and it's otherwise too close to tell if one is within that margin. Signs are counted likewise. A percentage is null where the mean size is within the margin. Agreement between methods doesn't show that they're right.", "quantities": [{"quantity": "the threshold at 0 K of dissociative attachment, with the electron on what is lost, in eV", "methods_and_checks": ["A threshold is the least energy that an electron has to bring for the parts at rest, with no barrier or resonance calculated, and a negative one means that the step gives out energy. Single points in PySCF, in a triple-zeta basis with diffuse functions (quadruple zeta for CCSD(T)), on ωB97X-D3(BJ) structures, with a shared spin–orbit shift and, unless the value is vertical, zero-point energy. A member may never have been made. Each ion has the lowest form that any start reached. Other isomers weren't searched for, and may lie lower. Thresholds of attachment aren't checked against measurements."], "members": [{"member": "e⁻ + SiEt2Cl → SiEt2 + Cl⁻", "ωB97M-V": 0.13, "PBE0-D3(BJ)": 0.47, "r²SCAN-D4": 0.55, "B2GP-PLYP-D3(BJ)": 0.33, "CCSD(T)": 0.22}, {"member": "e⁻ + SiEtCl2 → SiEtCl + Cl⁻", "ωB97M-V": -0.3, "PBE0-D3(BJ)": 0.04, "r²SCAN-D4": 0.14, "B2GP-PLYP-D3(BJ)": -0.1, "CCSD(T)": -0.2}, {"member": "e⁻ + SiCl3 → SiCl2 + Cl⁻", "ωB97M-V": -0.88, "PBE0-D3(BJ)": -0.53, "r²SCAN-D4": -0.43, "B2GP-PLYP-D3(BJ)": -0.67, "CCSD(T)": -0.75}], "agreement": {"margin": 0.05, "all methods": {"on_each_member's_sign": {"agree": 2, "disagree": 1}, "on_each_pair's_order": {"agree": 3, "disagree": 0}}, "PBE0-D3(BJ) against ωB97M-V": {"on_each_member's_sign": {"agree": 2, "disagree": 0, "too_close_to_tell": 1}, "on_each_pair's_order": {"agree": 3, "disagree": 0}, "mean_difference": 0.343, "mean_absolute_difference_as_percent_of_the_mean_size": 78.6, "mean_absolute_difference_in_changes_between_members_as_percent_of_their_mean_size": 1.0}, "r²SCAN-D4 against ωB97M-V": {"on_each_member's_sign": {"agree": 2, "disagree": 1}, "on_each_pair's_order": {"agree": 3, "disagree": 0}, "mean_difference": 0.437, "mean_absolute_difference_as_percent_of_the_mean_size": 100.0, "mean_absolute_difference_in_changes_between_members_as_percent_of_their_mean_size": 3.0}, "B2GP-PLYP-D3(BJ) against ωB97M-V": {"on_each_member's_sign": {"agree": 3, "disagree": 0}, "on_each_pair's_order": {"agree": 3, "disagree": 0}, "mean_difference": 0.203, "mean_absolute_difference_as_percent_of_the_mean_size": 46.6, "mean_absolute_difference_in_changes_between_members_as_percent_of_their_mean_size": 1.0}, "CCSD(T) against ωB97M-V": {"on_each_member's_sign": {"agree": 3, "disagree": 0}, "on_each_pair's_order": {"agree": 3, "disagree": 0}, "mean_difference": 0.107, "mean_absolute_difference_as_percent_of_the_mean_size": 24.4, "mean_absolute_difference_in_changes_between_members_as_percent_of_their_mean_size": 4.0}}}, {"quantity": "the threshold at 0 K of dissociative ionisation, in eV", "methods_and_checks": ["A threshold is the least energy that an electron has to bring for the parts at rest, with no barrier or resonance calculated, and a negative one means that the step gives out energy. Single points in PySCF, in a triple-zeta basis with diffuse functions (quadruple zeta for CCSD(T)), on ωB97X-D3(BJ) structures, with a shared spin–orbit shift and, unless the value is vertical, zero-point energy. A member may never have been made. Each ion has the lowest form that any start reached. Other isomers weren't searched for, and may lie lower. The check that follows covers only the members that are marked as within it. On 16 measured thresholds of dissociative ionisation (of halomethanes, three hydrides and three carbonyls), ωB97M-V is off by a mean of 0.25 eV (2.1%), which passes the limit of 3% that was set beforehand, as do its trends."], "members": [{"member": "e⁻ + SiEt2Cl → SiEt2⁺ + Cl + 2 e⁻", "ωB97M-V": 11.26, "PBE0-D3(BJ)": 11.29, "r²SCAN-D4": 11.35, "B2GP-PLYP-D3(BJ)": 11.3, "CCSD(T)": 11.38}, {"member": "e⁻ + SiEtCl2 → SiEtCl⁺ + Cl + 2 e⁻", "ωB97M-V": 11.66, "PBE0-D3(BJ)": 11.75, "r²SCAN-D4": 11.79, "B2GP-PLYP-D3(BJ)": 11.67, "CCSD(T)": 11.76}, {"member": "e⁻ + SiCl3 → SiCl2⁺ + Cl + 2 e⁻", "ωB97M-V": 12.33, "PBE0-D3(BJ)": 12.45, "r²SCAN-D4": 12.47, "B2GP-PLYP-D3(BJ)": 12.33, "CCSD(T)": 12.4}], "agreement": {"margin": 0.05, "all methods": {"on_each_member's_sign": {"agree": 3, "disagree": 0}, "on_each_pair's_order": {"agree": 3, "disagree": 0}}, "PBE0-D3(BJ) against ωB97M-V": {"on_each_member's_sign": {"agree": 3, "disagree": 0}, "on_each_pair's_order": {"agree": 3, "disagree": 0}, "mean_difference": 0.08, "mean_absolute_difference_as_percent_of_the_mean_size": 0.7, "mean_absolute_difference_in_changes_between_members_as_percent_of_their_mean_size": 8.4}, "r²SCAN-D4 against ωB97M-V": {"on_each_member's_sign": {"agree": 3, "disagree": 0}, "on_each_pair's_order": {"agree": 3, "disagree": 0}, "mean_difference": 0.12, "mean_absolute_difference_as_percent_of_the_mean_size": 1.0, "mean_absolute_difference_in_changes_between_members_as_percent_of_their_mean_size": 4.7}, "B2GP-PLYP-D3(BJ) against ωB97M-V": {"on_each_member's_sign": {"agree": 3, "disagree": 0}, "on_each_pair's_order": {"agree": 3, "disagree": 0}, "mean_difference": 0.0167, "mean_absolute_difference_as_percent_of_the_mean_size": 0.1, "mean_absolute_difference_in_changes_between_members_as_percent_of_their_mean_size": 3.7}, "CCSD(T) against ωB97M-V": {"on_each_member's_sign": {"agree": 3, "disagree": 0}, "on_each_pair's_order": {"agree": 3, "disagree": 0}, "mean_difference": 0.0967, "mean_absolute_difference_as_percent_of_the_mean_size": 0.8, "mean_absolute_difference_in_changes_between_members_as_percent_of_their_mean_size": 4.7}}}, {"quantity": "the threshold at 0 K of dissociative attachment, with the electron on what remains, in eV", "methods_and_checks": ["A threshold is the least energy that an electron has to bring for the parts at rest, with no barrier or resonance calculated, and a negative one means that the step gives out energy. Single points in PySCF, in a triple-zeta basis with diffuse functions (quadruple zeta for CCSD(T)), on ωB97X-D3(BJ) structures, with a shared spin–orbit shift and, unless the value is vertical, zero-point energy. A member may never have been made. Each ion has the lowest form that any start reached. Other isomers weren't searched for, and may lie lower. Thresholds of attachment aren't checked against measurements."], "members": [{"member": "e⁻ + SiEt2Cl → SiEt2⁻ + Cl", "ωB97M-V": 3.29, "PBE0-D3(BJ)": 3.34, "r²SCAN-D4": 3.35, "B2GP-PLYP-D3(BJ)": 3.32, "CCSD(T)": 3.19}, {"member": "e⁻ + SiEtCl2 → SiEtCl⁻ + Cl", "ωB97M-V": 2.5, "PBE0-D3(BJ)": 2.56, "r²SCAN-D4": 2.62, "B2GP-PLYP-D3(BJ)": 2.54, "CCSD(T)": 2.43}, {"member": "e⁻ + SiCl3 → SiCl2⁻ + Cl", "ωB97M-V": 1.63, "PBE0-D3(BJ)": 1.69, "r²SCAN-D4": 1.79, "B2GP-PLYP-D3(BJ)": 1.67, "CCSD(T)": 1.61}], "agreement": {"margin": 0.05, "all methods": {"on_each_member's_sign": {"agree": 3, "disagree": 0}, "on_each_pair's_order": {"agree": 3, "disagree": 0}}, "PBE0-D3(BJ) against ωB97M-V": {"on_each_member's_sign": {"agree": 3, "disagree": 0}, "on_each_pair's_order": {"agree": 3, "disagree": 0}, "mean_difference": 0.0567, "mean_absolute_difference_as_percent_of_the_mean_size": 2.3, "mean_absolute_difference_in_changes_between_members_as_percent_of_their_mean_size": 0.6}, "r²SCAN-D4 against ωB97M-V": {"on_each_member's_sign": {"agree": 3, "disagree": 0}, "on_each_pair's_order": {"agree": 3, "disagree": 0}, "mean_difference": 0.113, "mean_absolute_difference_as_percent_of_the_mean_size": 4.6, "mean_absolute_difference_in_changes_between_members_as_percent_of_their_mean_size": 6.0}, "B2GP-PLYP-D3(BJ) against ωB97M-V": {"on_each_member's_sign": {"agree": 3, "disagree": 0}, "on_each_pair's_order": {"agree": 3, "disagree": 0}, "mean_difference": 0.0367, "mean_absolute_difference_as_percent_of_the_mean_size": 1.5, "mean_absolute_difference_in_changes_between_members_as_percent_of_their_mean_size": 0.6}, "CCSD(T) against ωB97M-V": {"on_each_member's_sign": {"agree": 3, "disagree": 0}, "on_each_pair's_order": {"agree": 3, "disagree": 0}, "mean_difference": -0.0633, "mean_absolute_difference_as_percent_of_the_mean_size": 2.6, "mean_absolute_difference_in_changes_between_members_as_percent_of_their_mean_size": 4.8}}}]}